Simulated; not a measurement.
{"formula": "C2H5NS", "space_group": "P2_1/c", "property": "band gap", "method": {"name": "HSE06, without phonons or spin–orbit coupling, but for the values that name the coupling", "program": "dft", "known_error": ""}, "notes": ["Coordinates of k are in the reciprocal axes of the conventional cell."], "values": {"band_gap_eV": 3.78, "gap_type": "indirect", "valence_top_at": "zone-boundary point k = (0, 0.5, 0)", "conduction_bottom_at": "Γ", "least_direct_gap_eV": 3.83, "least_direct_gap_at": "Γ", "band_gap_with_spin_orbit_eV": 3.78}, "structure": {"cell": {"a": 6.863, "b": 9.775, "c": 10.964, "beta": 100.31}, "sites": [["C", "4e", 0.1648, 0.076, 0.1842], ["C", "4e", 0.2286, 0.0597, 0.0618], ["C", "4e", 0.2703, 0.5909, 0.0101], ["C", "4e", 0.2839, 0.5622, 0.1454], ["H", "4e", 0.0221, 0.128, 0.1735], ["H", "4e", 0.1547, 0.5229, 0.7289], ["H", "4e", 0.1455, 0.6599, 0.9799], ["H", "4e", 0.2495, 0.0025, 0.4548], ["H", "4e", 0.2382, 0.1411, 0.6105], ["H", "4e", 0.274, 0.1394, 0.2438], ["H", "4e", 0.2643, 0.0932, 0.7674], ["H", "4e", 0.3093, 0.6373, 0.6036], ["H", "4e", 0.342, 0.5811, 0.4563], ["H", "4e", 0.404, 0.6437, 0.9943], ["N", "4e", 0.2599, 0.0659, 0.6768], ["N", "4e", 0.3015, 0.5602, 0.5395], ["S", "4e", 0.2096, 0.19, 0.9591], ["S", "4e", 0.3268, 0.6896, 0.2503]], "relaxed_in": "r²SCAN+rVV10", "starting_structure": "a measured one from the Crystallography Open Database"}, "ground_state": {"method": "r²SCAN+rVV10", "program": "dft", "energy_above_hull_meV_per_atom": 86, "band_gap_eV": 2.93, "magnetic_order": "none"}, "notes_on_the_results": {"notes": ["Spin–orbit coupling doesn't change the gap in r²SCAN on this structure, and so is taken not to change HSE06's."]}, "run_times": {"this_property": ["HSE06 single point with band energies (72 atoms, 16 k-points, bands at 6 k-points): 65 s on 32 vCPUs (Intel Xeon).", "r²SCAN single point, 2 runs (72 atoms): 10 s (16 k-points) and 25 s (60 k-points) on 16 vCPUs (Intel Xeon).", "r²SCAN single point with band energies, 3 runs (72 atoms, 16 k-points): from 18 s (bands at 9 k-points) to 27 s (bands at 34 k-points) on 16 vCPUs (Intel Xeon), summing to 67 s.", "r²SCAN+SOC single point with band energies (72 atoms, 16 k-points, with a search for the band edges over many further k-points): 30 s on 16 vCPUs (Intel Xeon).", "Together these used 70 vCPU-minutes.", "Of these, the runs added for a study of the band edges with spin–orbit coupling (methods run: r²SCAN, r²SCAN+SOC) used 35 vCPU-minutes.", "A calculation may also rest on runs that weren't added for it."]}}